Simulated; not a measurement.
{"formula": "Ti2AuZn2", "space_group": "P4/mbm", "property": "Bader charges", "method": {"name": "r²SCAN, with Bader's analysis of the density", "program": "our DFT code", "known_error": "In our tests on over 100 crystals, our DFT code's and VASP's mean charges of an element differed by 0.01 e in the median, and by about 0.3 e at most, in perchlorates, where our DFT code's match a calculation with all the electrons."}, "notes": ["A Bader charge is not an oxidation state: in a salt it's usually smaller, and in an alloy it also counts how the atoms share the space.", "Our own script averages the atoms' charges, and gives any maximum of the density on a bond between two like atoms of a non-metal or metalloid to those atoms.", "Electrons between the atoms, as in an electride, count as an atom's unless the density has a maximum there.", "The values leave out spin–orbit coupling."], "caution": "The crystal's structure or ground state is in some doubt; see the notes after the results.", "values": {"mean_charges_e": {"Ti": 1.34, "Au": -1.3, "Zn": -0.69}, "mean_basin_volumes_Å3": {"Ti": 11.4, "Au": 24.2, "Zn": 15.9}}, "structure": {"cell": {"a": 6.62, "c": 3.596}, "sites": [["Ti", "4g", 0.1673, 0.6673, 0], ["Au", "2b", 0, 0, 0.5], ["Zn", "4h", 0.3695, 0.8695, 0.5]], "relaxed_in": "r²SCAN", "starting_structure": "a calculated one from the Alexandria database"}, "ground_state": {"method": "r²SCAN", "program": "our DFT code", "energy_above_hull_meV_per_atom": 103, "magnetic_order": "antiferromagnetic", "kind_of_order_is_decided_in_this_method": false}, "notes_on_the_results": {"notes": ["The remaining notes are on the crystal's structure and ground state.", "The magnetic order is undecided, since the lowest states are too close to rank with confidence. Only some starts reach its moments, and DFT often gives such a metal moments that the real one lacks, so this one's may not be real."]}, "run_times": {"this_property": ["Our DFT code, r²SCAN single point with Bader charges (20 atoms, 288 k-points, spin-polarised): 2.0 min on 16 vCPUs (Intel Xeon)."]}}